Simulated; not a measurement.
{"formula": "Hf4BC2", "space_group": "Cmcm", "property": "plasma frequency and Fermi velocity", "method": {"name": "r²SCAN", "program": "The DFT code and BoltzTraP2 26.3.1", "known_error": "In our tests on 28 metals, its plasma frequencies missed the measured ones by 13% in the median and were mostly too high, most of all in the magnets Fe and FeSn, at 1.7 and 2.6 times the measured."}, "notes": ["BoltzTraP2 interpolated the bands from 513 irreducible k-points. The sums over the Fermi surface are at 300 K, without spin–orbit coupling. The plasma frequency is Drude's, unscreened. All electrons are taken to have one mean free path λ, which isn't calculated. Correlations that make electrons heavier are left out."], "values": {"plasma_frequency_eV": 2.99, "rms_fermi_velocity_1e5_m_per_s": 3.36, "resistivity_times_mean_free_path_1e-16_ohm_m2": 19.5, "lowest_plasma_frequency_eV": 2.32, "highest_plasma_frequency_eV": 3.65, "resistivity_times_mean_free_path_along_best_axis_1e-16_ohm_m2": 13.5, "resistivity_times_mean_free_path_along_worst_axis_1e-16_ohm_m2": 30.2}, "structure": {"cell": {"a": 3.304, "b": 10.834, "c": 11.161}, "sites": [["Hf", "4a", 0, 0, 0], ["Hf", "4c", 0, 0.4481, 0.25], ["Hf", "8f", 0, 0.2698, 0.6167], ["B", "4c", 0, 0.1082, 0.25], ["C", "8f", 0, 0.3632, 0.0619]], "relaxed_in": "r²SCAN", "starting_structure": "a calculated one from the Alexandria database"}, "ground_state": {"method": "r²SCAN", "program": "dft", "energy_above_hull_meV_per_atom": 85, "magnetic_order": "none"}, "notes_on_the_results": {"notes": ["The plasma frequency is 3.65 eV along a, 2.84 along b and 2.32 along c, with a root mean square of 2.99. On their own k-mesh, these sums have 0.43 states per eV and atom at the Fermi level.", "The resistivity times λ is 13.5 × 10⁻¹⁶ Ω m² along a, 21.6 along b and 30.2 along c, with a harmonic mean of 19.5."]}, "run_times": {"this_property": ["r²SCAN single point with band energies, 5 runs (14 atoms, 240 k-points): from 11 s (bands at 96 k-points) to 47 s (bands at 320 k-points) on 16 vCPUs, summing to 3.0 min.", "BoltzTraP2, band interpolation and Boltzmann transport, 3 runs (14 atoms, 7 bands): from 3 s (96 irreducible k-points) to 4 s (513 irreducible k-points) on 4 vCPUs (Intel Xeon), summing to 10 s.", "Together these used 49 vCPU-minutes."]}}